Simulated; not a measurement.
{"formula": "Y2MgCrO6", "space_group": "P-1", "property": "magnetic ordering temperature, exchange couplings and magnons", "method": {"name": "r²SCAN+U (U = 1 eV on Cr) fit to collinear orders' energies, with a classical Monte Carlo", "program": "The DFT code and UppASD 6.0.2", "known_error": "On oxides and fluorides with a U it was mostly too low, and came within a quarter of the measured ordering temperature for 7 of 9 in our first test but only 1 of 11 in a second, where it gave 0.1 to 2 times the measured one, and it was far too high for a ferromagnetic iodide."}, "notes": ["These values belong to the calculated collinear order, which may well not be the real one, and another order would have others.", "The couplings are from the energies of collinear orders, with the relaxed crystal held. 20 runs were made, in cells of up to 40 atoms. The k-meshes have 48 to 96 points.", "The Curie–Weiss temperature is much rougher than an ordering temperature, and can have the wrong sign where couplings compete.", "A coupling's neighbours are the number of such pairs that an atom of its first site has, on average.", "With the same couplings, quantum spins S would have mean-field and Curie–Weiss temperatures (S + 1)/S times as large as these classical ones.", "With a U the couplings and magnons may still be too strong. Classical spins order too low, which can hide that in the temperature.", "The remaining notes are on the crystal's structure and ground state.", "r²SCAN+U can choose the wrong magnetic order, or give one to a crystal that really has none."], "caution": "Some of these results are doubtful; see the notes after them.", "structure": {"cell": {"a": 5.314, "b": 5.381, "c": 5.362, "alpha": 91.33, "beta": 119.1, "gamma": 119.15}, "sites": [["Y", "2i", 0.4977, 0.7252, 0.2472], ["Mg", "1a", 0, 0, 0], ["Cr", "1g", 0, 0.5, 0.5], ["O", "2i", 0.1204, 0.3187, 0.8103], ["O", "2i", 0.1299, 0.3216, 0.3238], ["O", "2i", 0.4727, 0.8461, 0.7417]], "relaxed_in": "r²SCAN+U (U = 1 eV on Cr)", "starting_structure": "a calculated one from the Alexandria database"}, "values": {"neel_temperature_K": null, "mean_field_temperature_K": 9.3, "curie_weiss_temperature_K": 6.0, "model_keeps_the_order": true, "magnon_bandwidth_meV": 4.2, "fastest_magnon_speed_km_per_s": 0.76, "mean_spins_with_what_they_induce_μB": {"Cr": 2.0}, "chief_couplings": [{"pair": "Cr–Cr", "distance_Å": 5.31, "neighbours": 2, "spins": "parallel", "J_meV": 0.25}, {"pair": "Cr–Cr", "distance_Å": 5.36, "neighbours": 2, "spins": "opposed", "J_meV": -0.58}, {"pair": "Cr–Cr", "distance_Å": 5.38, "neighbours": 2, "spins": "opposed", "J_meV": 0.27}, {"pair": "Cr–Cr", "distance_Å": 5.38, "neighbours": 2, "spins": "parallel", "J_meV": 0.06}, {"pair": "Cr–Cr", "distance_Å": 5.41, "neighbours": 2, "spins": "parallel", "J_meV": 0.69}, {"pair": "Cr–Cr", "distance_Å": 5.41, "neighbours": 2, "spins": "opposed", "J_meV": 0.05}, {"pair": "Cr–Cr", "distance_Å": 7.51, "neighbours": 2, "spins": "opposed", "J_meV": 0.05}]}, "ground_state": {"method": "r²SCAN+U", "program": "dft", "energy_above_hull_meV_per_atom": 54, "magnetic_order": "antiferromagnetic", "kind_of_order_is_decided_in_this_method": false}, "notes_on_the_results": {"notes": ["They are fitted to E = −Σ J e·e over pairs of unit vectors, so a positive J favours parallel spins. There are 7 couplings, out to 7.5 Å, which take in those of longer bonds. The fit misses the energies by 0.01 meV per spin, where those energies span 2.9 meV per spin.", "All of one atom's couplings add up to: Cr +2.40 meV. In such a sum each counts as positive where it favours this order. In the model, parallel spins lie 0.42 meV per spin above this order, with the structure held.", "This order isn't quite stable in the model, but cooling it in UppASD finds nothing that is lower by a thousandth of its energy.", "In a classical Monte Carlo (UppASD) it orders at 5.9 K, against 9.3 K in mean field. In one direction the order has next to no stiffness, so the Monte Carlo's figure depends much on the shape of the sample that was simulated, and isn't given as a value.", "The magnons are from linear spin-wave theory without anisotropy. The long waves' speed in the slowest direction couldn't be settled.", "The remaining notes are on the crystal's structure and ground state.", "Another structure of this formula, one from our own calculations in space group P2_1/c, lies 51 meV per atom below the crystal.", "The magnetic order is undecided, since the lowest states are too close to rank with confidence.", "The gap depends on the order: in r²SCAN+U and on the same k-points, another state, with a net moment of 2.0 μB per formula unit, has a gap that is 0.29 eV narrower.", "In our tests on oxides of tetravalent or pentavalent Cr, so narrow a gap in r²SCAN with a U was typically a quarter of HSE06's. So it may be several times too narrow, though the only one that we could set against measurement was too wide."]}, "run_times": {"this_property": ["r²SCAN+U single point, 20 runs (spin-polarised): from 16 s (20 atoms, 96 k-points) to 50 s (40 atoms, 48 k-points) on 16 vCPUs (AMD EPYC), summing to 8.8 min.", "UppASD, classical Heisenberg Monte Carlo temperature scan with the model's ground state and spin waves (2 spins and 14 couplings per cell, supercells of some thousands of spins): 20 s on 16 vCPUs (Intel Xeon).", "Together these used 2.4 vCPU-hours."]}}